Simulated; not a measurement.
{"formula": "ScRuP", "space_group": "P-62m", "property": "vacancy", "of": {"defect": "P vacancy", "site": ["P", "1a", 0, 0, 0], "charge": 0}, "method": {"name": "r²SCAN supercell, relaxed in a fixed cell", "program": "dft", "known_error": "In 25 pure metals the vacancy's energy was 0.3 eV from the measured one on average and up to 1.1 eV off; no alloy or metallic compound was checked, and of magnetic compounds only two oxides, whose O vacancies were 0.3 and 0.9 eV too high."}, "notes": ["It is in a supercell of 54 atoms that repeats every 9.8 Å.", "In the compound the chemical potential of P is at most its element's, and wherever it is lower, the vacancy costs less by as much.", "An element's sites are numbered in the order in which the structure lists them."], "structure": {"cell": {"a": 6.54, "c": 3.618}, "sites": [["Sc", "3f", 0.41, 0, 0], ["Ru", "3g", 0.7569, 0, 0.5], ["P", "1a", 0, 0, 0], ["P", "2d", "1/3", "2/3", 0.5]], "relaxed_in": "r²SCAN", "starting_structure": "a calculated one from the Materials Project"}, "values": {"formation_energy_with_its_atom_put_in_its_element_eV": 3.08, "the_same_with_no_atom_moved_eV": 3.98, "element_as": "black P (space group Cmce; measured enthalpies usually start from red P or else from white P, which lies higher)", "change_of_net_moment_muB": 0.0}, "ground_state": {"method": "r²SCAN", "program": "dft", "energy_above_hull_meV_per_atom": 0, "magnetic_order": "none"}, "notes_on_the_results": {"notes": ["Of the sites that DFT relaxed, the cheapest is P1.", "Relaxing moves the nearest atoms: 6 Ru by 0.16 Å outwards; 3 Sc by 0.41 Å inwards.", "A learned potential (PET-OMat) gave DFT its first guesses, and found no other low minimum by pushing the atoms around this vacancy. From the undistorted crystal, DFT reached the same energy. Also relaxed: P2, 1.54 eV higher (its largest move is P's 0.19 Å). That comparison is only on the relaxation's coarser k-points."]}, "run_times": {"this_property": ["The learned potential PET-OMat, relaxations of a supercell with a vacancy (53 atoms, 2 defect positions): 35 s on 16 vCPUs (Intel Xeon).", "r²SCAN relaxation in a fixed cell, 5 runs (3×3×3 k-mesh): from 27 s (54 atoms, 4 steps) to 69 s (53 atoms, spin-polarised, 6 steps) on 16 vCPUs (AMD EPYC), summing to 3.2 min.", "r²SCAN single point, 12 runs: from 19 s (53 atoms, 3×3×3 k-mesh) to 1.7 min (53 atoms, 3×3×3 k-mesh, spin-polarised) on 16 vCPUs, summing to 8.8 min.", "r²SCAN single point (9 atoms, 162 k-points): 9 s on 4 vCPUs (AMD EPYC).", "Together these used 3.4 vCPU-hours.", "Its runs, timed or not, include those on the perfect crystal, but not any shared ones behind its element's energy."]}}